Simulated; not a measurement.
{"fragment": "CH2C(CH)O", "formula": "C3H3O", "face": "Rh(111)", "about": "Part of a network of reactions for the thermal atomic layer deposition of Rh on itself. The slab was cut from the crystal at rev-vdW-DF2's lattice (a = 3.811 Å), and is 6.6 Å thick, with its lowest 50% of atoms held. In rev-vdW-DF2's tests of this slab with Cl, CO and an adatom, a finer k-mesh than the energies' moved an energy of adsorption by up to 0.01 eV (0.6%), a wider cell (where the site was the same) by 0.04 eV (2.1%), and more held layers by 0.06 eV (3.0%), where the percentages are of those energies' mean size. The clean slab has no moment in rev-vdW-DF2, but r²SCAN+rVV10 has a magnetic state that is 3 meV an atom lower, which isn't used.", "method": "Plane-wave PAW DFT. rev-vdW-DF2 made the structures and vibrations, from starts that learned potentials proposed, and r²SCAN+rVV10, optB88-vdW and RPBE are single points on those structures. optB88-vdW is close kin to rev-vdW-DF2, so their agreement shows little, and RPBE has no dispersion, so it binds large fragments too weakly. A star marks what is adsorbed. Each fragment is alone in its cell on a clean face, where a film that grows is crowded and rough. Energies are electronic, with no zero-point energy unless they say so. The slab is Rh64, with its lowest 32 atoms held, in a cell of 1.01 nm² by 22.5 Å, with a dipole correction. Its k-mesh is 2×2 shifted for structures and 3×3 shifted for energies, which are extrapolated from a Gaussian smearing of 0.2 eV. Each energy had a search for lower electronic states. rev-vdW-DF2's also tested for a magnet, and the other methods have spin only where it found one. Free molecules and solids were relaxed in rev-vdW-DF2 too, in cells and meshes of their own, and each method has one cutoff for them and the slab. Atoms count as bonded within 1.22 times the sum of their covalent radii plus 0.1 Å, and hollows of different stacking aren't told apart. Wavenumbers are with the slab held still, so by the reduced mass the stretch of a bond to one of its atoms is too low, by up to about half where that atom is much the lighter.", "search": "The learned potential PET-MAD relaxed 56 starts, which were made by docking it at random sites. It then tried 32 changes to the lowest. Another learned potential relaxed 96 more starts. DFT relaxed 5 of the proposed structures.", "known_errors": ["Against 9 binding energies of H, O and small molecules on Ru, Rh and Ir, derived from measurements, the mean absolute error was 0.33 eV (29% of the mean size) in rev-vdW-DF2, 0.49 (43%) in r²SCAN+rVV10, 0.33 (29%) in optB88-vdW and 0.29 (25%) in RPBE. In rev-vdW-DF2, all of them were too strong. RPBE's error is mostly that of NH₃ and two alkanes, which it binds too weakly or not at all. In rev-vdW-DF2, 7 differences between them of over 0.2 eV (0.61 on average) were 25% off, and 100% had the right sign. So rev-vdW-DF2 missed our pass mark (0.2 eV and 25%, with differences under 50% off and 85% right in sign). Trends between faces are barely tested. No measured case had a halogen, a precursor or a large ligand, or was on Mo or a compound.", "A random 75 early fragments were searched again, about three times as hard and from another seed. In rev-vdW-DF2 that found a state over 0.1 eV lower (3% of a mean formation energy) in 6 of them, by at most 0.8 eV. The larger ones among them had had about 50 to 65 starts on PET-MAD, where later ones have 112."], "first_starts_that_became_something_else_on_PET-MAD": {"CH2CHCO*": 2}, "formation_energy_eV": {"reaction": "3 CH4(g) + H2O(g) → CH2C(CH)O* + 5.5 H2(g)", "rev-vdW-DF2": 3.35, "r²SCAN+rVV10": 3.53, "optB88-vdW": 3.37, "RPBE": 4.84, "range": "1.49 eV, 39% of their mean size (0.18 eV without RPBE)", "signs": "agree"}, "in_rev-vdW-DF2": {"bonded": "C to 3 Rh; C to 1 Rh (×2); O to 1 Rh", "bonds_to_the_slab_Å": {"C1–Rh(s)": [1.97, 2.19, 2.49], "C3–Rh(s)": [2.16], "C4–Rh(s)": [2.21], "O7–Rh(s)": [2.05]}, "own_bonds_Å": {"C1–H2": 1.11, "C1–C3": 1.48, "C3–C4": 1.43, "C4–H5": 1.09, "C4–H6": 1.09, "C3–O7": 1.32}, "bader_charge_e": -0.57, "bader_charges_e": {"C1": -0.28, "H2": 0.06, "C3": 0.65, "C4": -0.11, "H5": 0.06, "H6": 0.06, "O7": -1.01}, "work_function_eV": {"clean": 5.43, "with_it": 5.12}, "d_band_centre_of_the_bonded_atoms_when_clean_eV": -1.77, "largest_move_of_a_slab_atom_Å": 0.24, "wavenumbers_cm-1": "119 131 216 306 346 386 500 568 602 687 721 860 899 946 1035 1210 1288 1415 2870 3017 3108", "poses_and_their_eV_above_it_on_the_structures_mesh": [["C to 3 Rh; C to 1 Rh (×2); O to 1 Rh", 0.0], ["C to 2 Rh; C to 1 Rh (×2); O to 1 Rh", 0.03], ["C to 2 Rh (×2); C to 1 Rh; O to 2 Rh", 0.04], ["C to 3 Rh; C to 1 Rh (×2); O to 1 Rh", 0.06], ["C to 3 Rh; C to 1 Rh", 0.2]], "structure_Å": "C1 0.00 0.00 1.58; H2 0.78 0.49 2.20; C3 -0.55 -1.28 2.08; C4 0.43 -2.29 2.34; H5 0.07 -3.29 2.57; H6 1.40 -2.01 2.77; O7 -1.84 -1.54 2.06; Rh(s) 0.48 -1.65 0.22; Rh(s) -0.94 0.82 0.06; Rh(s) 1.79 0.76 0.02; Rh(s) -2.31 -1.60 0.06"}, "run_times": ["a search for a fragment's poses with the learned potential PET-MAD (71 atoms): 178 s on 16 vCPUs (AMD EPYC).", "relaxations with a learned potential, and not DFT (71 atoms): 9 s on one shared H100.", "rev-vdW-DF2 relaxation of a slab, 6 runs (64 to 71 atoms): 27 to 74 s each on 16 vCPUs (AMD EPYC).", "rev-vdW-DF2 single point on a slab, with a search for lower electronic states, 4 runs (64 to 71 atoms): 21 to 254 s each on 16 vCPUs (AMD EPYC).", "r²SCAN+rVV10 single point on a slab, with a search for lower electronic states, 2 runs (64 to 71 atoms): 103 to 112 s each on 16 vCPUs (AMD EPYC).", "optB88-vdW single point on a slab, with a search for lower electronic states, 2 runs (64 to 71 atoms): 43 to 50 s each on 16 vCPUs (AMD EPYC).", "RPBE single point on a slab, with a search for lower electronic states, 2 runs (64 to 71 atoms): 26 to 33 s each on 16 vCPUs (AMD EPYC).", "rev-vdW-DF2 force constants of an adsorbate by finite differences in the DFT code, 2 runs (71 atoms): 223 to 283 s each on 16 vCPUs (AMD EPYC)."]}